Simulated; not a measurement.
{"series": "Ti(N(CH3)2)2(C2H4)Cl*, on the clean faces of conductors", "what_changes": "the face", "about": "These values are gathered from the members' own records, and the series may have further members that aren't given here. A pair of members is compared in the methods that have both. The methods disagree on it if two put it in opposite orders, each by more than any stated margin, and it's otherwise too close to tell if one is within that margin. Signs are counted likewise. A percentage is null where the mean size is within the margin. Agreement between methods doesn't show that they're right.", "quantities": [{"quantity": "the energy of Ti(solid) + 6 CH4(g) + 2 NH3(g) + HCl(g) → Ti(N(CH3)2)2(C2H4)Cl* + 7.5 H2(g), in eV", "methods_and_checks": ["Plane-wave PAW DFT. rev-vdW-DF2 made the structures and vibrations, from starts that learned potentials proposed, and r²SCAN+rVV10, optB88-vdW and RPBE are single points on those structures. optB88-vdW is close kin to rev-vdW-DF2, so their agreement shows little, and RPBE has no dispersion, so it binds large fragments too weakly. A star marks what is adsorbed. Each fragment is alone in its cell on a clean face, where a film that grows is crowded and rough. Energies are electronic, with no zero-point energy unless they say so. Against 9 binding energies of H, O and small molecules on Ru, Rh and Ir, derived from measurements, the mean absolute error was 0.33 eV (29% of the mean size) in rev-vdW-DF2, 0.49 (43%) in r²SCAN+rVV10, 0.33 (29%) in optB88-vdW and 0.29 (25%) in RPBE. In rev-vdW-DF2, all of them were too strong. RPBE's error is mostly that of NH₃ and two alkanes, which it binds too weakly or not at all. In rev-vdW-DF2, 7 differences between them of over 0.2 eV (0.61 on average) were 25% off, and 100% had the right sign. So rev-vdW-DF2 missed our pass mark (0.2 eV and 25%, with differences under 50% off and 85% right in sign). Trends between faces are barely tested. No measured case had a halogen, a precursor or a large ligand, or was on Mo or a compound. In all 26 whole reactions that were checked against tabulated enthalpies (of metal halides, carbonyls and RuO₄), all four methods put the way from the gaseous precursor to the film too far uphill, by a mean 1.6 to 1.9 eV a molecule (47% to 57% of the mean size). Their spread doesn't show this error, and how it's shared among the steps is unknown."], "members": [{"member": "Al₃Ti(110)", "rev-vdW-DF2": 1.44, "r²SCAN+rVV10": 1.79, "optB88-vdW": 1.1, "RPBE": 4.78}, {"member": "γ-TiAl(110)", "rev-vdW-DF2": 1.32, "r²SCAN+rVV10": 1.61, "optB88-vdW": 0.96, "RPBE": 4.53}], "agreement": {"margin": 0.05, "all methods but RPBE": {"on_each_member's_sign": {"agree": 2, "disagree": 0}, "on_each_pair's_order": {"agree": 1, "disagree": 0}}, "all methods": {"on_each_member's_sign": {"agree": 2, "disagree": 0}, "on_each_pair's_order": {"agree": 1, "disagree": 0}}, "r²SCAN+rVV10 against rev-vdW-DF2": {"on_each_member's_sign": {"agree": 2, "disagree": 0}, "on_each_pair's_order": {"agree": 1, "disagree": 0}, "mean_difference": 0.32, "mean_absolute_difference_as_percent_of_the_mean_size": 23.2, "mean_absolute_difference_in_changes_between_members_as_percent_of_their_mean_size": 50.0}, "optB88-vdW against rev-vdW-DF2": {"on_each_member's_sign": {"agree": 2, "disagree": 0}, "on_each_pair's_order": {"agree": 1, "disagree": 0}, "mean_difference": -0.35, "mean_absolute_difference_as_percent_of_the_mean_size": 25.4, "mean_absolute_difference_in_changes_between_members_as_percent_of_their_mean_size": 16.7}, "RPBE against rev-vdW-DF2": {"on_each_member's_sign": {"agree": 2, "disagree": 0}, "on_each_pair's_order": {"agree": 1, "disagree": 0}, "mean_difference": 3.28, "mean_absolute_difference_as_percent_of_the_mean_size": 237.3, "mean_absolute_difference_in_changes_between_members_as_percent_of_their_mean_size": 108.3}}}]}